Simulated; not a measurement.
{"subject": "Diffusion of one H adatom on Pd(111)", "series": ["Adatoms on Pd(111), in which the adatom changes", "H adatoms on metals' close-packed faces, in which the substrate's metal changes"], "substrate": "The cell has Pd₆₄ and one adatom, in 10.96 × 10.96 Å at 60°, and is 22.1 Å high. It was cut from the fcc crystal (a = 3.875 Å in PBEsol), with close-packed rows along x, and its lowest 32 atoms are held. The clean slab was relaxed in each semilocal method, also from one random shake, which found nothing lower by over 0.02 eV. No other reconstruction was tried, whatever the real face does.", "method": {"PBEsol": "Plane-wave PAW in the DFT code, with a cutoff of 510 eV (the middle of a smooth one), 3 × 3 k-points centred on Γ, Gaussian smearing of 0.15 eV extrapolated to zero, and a dipole correction. Sites and saddles were run without spin, unless a test of each found a lower magnetic state. Each site and saddle is converged to 0.03 eV/Å on DFT's own forces, and each saddle's DFT curvature along its path is negative or nearly zero, unless a doubt says otherwise. Forces had an SCF tolerance of 1e-6 eV an atom, which is looser than the default. Each energy had the default, and the program's search for lower electronic states. In a magnetic slab that search keeps the order of the slab's moments.", "r²SCAN+rVV10": "Converged in the same way at its own lattice constant (+0.4%), with a cutoff of 510 eV. Its points began at PBEsol's, and it had no search of its own for other sites or paths.", "RPBE": "Converged in the same way at its own lattice constant (+2.7%), with a cutoff of 510 eV. Its points began at PBEsol's, and it had no search of its own for other sites or paths.", "search": "The learned potential PET-MAD-S v1.6.0 and then PET-OMAD-S v1.0.0, corrected to this case's 9 PBEsol points, proposed the structures. From 6 unlike places it found 2 sites and traced 2 paths between sites. Exchange with the surface's atoms isn't covered. Every energy here is DFT's, but which sites a saddle joins, and the stability of each point in other directions, rest on that corrected potential.", "left_out": "The energies have no zero-point or thermal part, and no spin–orbit coupling. The cell is neutral, and the surface has no defects but those named."}, "known_errors": ["Against 87 measured barriers on flat faces, mostly of metals, r²SCAN+rVV10's median error is 26% (0.08 eV), more often too high than too low, which misses our mark of 20%. Between cases that share an adatom or a substrate and differ by over 0.1 eV, it has the right order in 169 of 186 pairs, with a mean error of 47% of the mean difference. The measurements have errors too, and those of different laboratories sometimes differ severalfold. On the 67 that all three have, the median errors are 25% in r²SCAN+rVV10, 26% in PBEsol and 19% in RPBE.", "Against 26 measured adsorption energies of metal atoms, nearly all on metals, r²SCAN+rVV10's median error is 26% (0.53 eV; always guessing the measured median gives 15%), and it binds too strongly in 21. That misses our mark of 10%.", "A harder search from other starts, begun on another potential, was made for 24 random cases of this sort. It changed none of 31 barriers by over 0.03 eV, and 2 more had a value in only one of the searches. Rearranged structures are only met by chance, and it met one over 0.1 eV below the usual search's lowest in 1 of those cases. In one its lowest site was 1.6 eV (20%) higher.", "In 15 random cases on flat metals, two more layers with a finer k-mesh and more vacuum changed barriers by a mean of 0.01 eV (2% of their mean size) and at most 0.03 eV, and adsorption energies by a mean of 0.04 eV (1% or less of their mean size) and at most 0.14 eV. In 1 case the larger cell gave no barrier. In one more the two cells' lowest sites were unlike structures, 2.8 eV apart.", "In 11 random cases on flat metals, a wider cell changed barriers by a mean of 0.01 eV (3% of their mean size) and at most 0.07 eV, and adsorption energies by a mean of 0.04 eV (1% of their mean size) and at most 0.11 eV. In one more the two cells' lowest sites were unlike structures, 1.1 eV apart."], "meanings": "An adsorption energy is from the clean slab and the free atom, and is negative where the atom binds. A barrier for hopping is the highest saddle on the lowest route that was found from the adatom's lowest site to a copy of it, less that site's energy. A structure counts as rearranged, and not as a site, if an atom of the slab has left its place, or if the adatom lies over 2 Å below where it would touch the slab from above (by covalent radii).", "doubts": ["Some of these results are doubtful; see the notes after them."], "energies_eV": {"barrier for hopping, in the easiest direction": {"PBEsol": 0.168, "r²SCAN+rVV10": 0.156, "RPBE": 0.148}, "adsorption energy": {"PBEsol": -3.157, "r²SCAN+rVV10": -3.018, "RPBE": -2.748}}, "agreement_between_methods": ["The barrier for hopping spans 0.020 eV among these 3 methods, or 13% of their mean size.", "The adsorption energy spans 0.409 eV among these 3 methods, or 14% of their mean size.", "They agree on the sign of each energy that more than one of them gives."], "rates_per_second": {"about": "At 25, 100, 250 and 400 °C, for crossing one copy of that saddle from the site that its barrier counts from, by transition-state theory with no tunnelling or recrossing. Every method takes PBEsol's prefactors, which treat the adatom alone, on a held slab, as a quantum harmonic oscillator. The prefactors haven't been checked against measurements, and an error of 0.1 eV in a barrier changes a rate 49-fold at 25 °C and 5.6-fold at 400 °C.", "hopping, in the easiest direction": {"prefactor": "1.3e13, 1.3e13, 1.4e13, 1.4e13 (from vibrations of 26.2, 26.4 and 30.0 THz at the site, and 36.5 and 36.7 THz across the saddle)", "note": "The barrier is under 3 kT from 400 °C in PBEsol, r²SCAN+rVV10 and RPBE. The motion is then no longer by separate hops, and the rate is only a scale.", "PBEsol": "1.9e10, 7.1e10, 3.4e11, 8.0e11", "r²SCAN+rVV10": "3.0e10, 1.0e11, 4.4e11, 9.8e11", "RPBE": "4.0e10, 1.3e11, 5.2e11, 1.1e12", "fastest_over_slowest": "2.2, 1.9, 1.6, 1.4"}}, "routes_in_PBEsol": {"barrier for hopping, in the easiest direction": "Routes of this height span the whole plane. On the corrected potential one of them has 2 moves, of 1.6 and 1.6 Å, and advances by (2.7, 0.0) Å."}, "sites_and_saddles_in_PBEsol": {"lowest site": {"place": "an fcc hollow (above no atom of the second layer)", "nearest_neighbours_A": "3 Pd at 1.80", "height_over_the_clean_slab's_outermost_atom_A": 0.83, "most_displaced_atom_of_the_slab": "Pd, by 0.05 Å", "adatom's_Bader_charge_e": -0.07, "adatom's_Hirshfeld_moment_muB": 0.0, "change_in_the_work_function_eV": 0.01, "atoms_around_the_adatom_A": "H 0.00 0.00 0.00; Pd 0.00 1.61 -0.80; Pd 1.39 -0.81 -0.80; Pd -1.40 -0.81 -0.80; Pd 2.76 1.59 -0.83; Pd -2.76 1.59 -0.83; Pd 0.00 -3.19 -0.83; Pd 1.37 0.79 -3.06; Pd -1.37 0.79 -3.06; Pd 0.00 -1.58 -3.06"}, "saddle of the hop": {"energy_over_the_lowest_site_eV": 0.168, "place": "a bridge", "nearest_neighbours_A": "2 Pd at 1.70", "height_over_the_clean_slab's_outermost_atom_A": 1.01, "most_displaced_atom_of_the_slab": "Pd, by 0.05 Å", "adatom's_Bader_charge_e": -0.03, "adatom's_Hirshfeld_moment_muB": 0.0, "change_in_the_work_function_eV": 0.02, "adatom's_rough_share_of_the_motion_along_the_path": 0.98, "atoms_around_the_adatom_A": "H 0.00 0.00 0.00; Pd 0.63 -1.25 -0.96; Pd -0.77 1.18 -0.96; Pd 1.99 1.15 -0.98; Pd -2.14 -1.23 -1.00; Pd 0.61 0.35 -3.23; Pd 3.36 -1.23 -1.01; Pd 0.61 3.53 -1.01; Pd -0.76 -3.61 -1.00; Pd -3.51 1.15 -1.00; Pd -0.76 -2.02 -3.24; Pd -2.13 0.36 -3.24"}, "other site 1": {"energy_over_the_lowest_site_eV": 0.054, "place": "an hcp hollow (above an atom of the second layer)", "nearest_neighbours_A": "3 Pd at 1.80", "height_over_the_clean_slab's_outermost_atom_A": 0.85, "most_displaced_atom_of_the_slab": "Pd, by 0.05 Å", "adatom's_Bader_charge_e": -0.05, "adatom's_Hirshfeld_moment_muB": 0.0, "change_in_the_work_function_eV": 0.01, "atoms_around_the_adatom_A": "H 0.00 0.00 0.00; Pd 1.39 0.80 -0.80; Pd -1.39 0.80 -0.80; Pd 0.00 -1.61 -0.80; Pd 0.00 0.00 -3.07; Pd 2.75 -1.59 -0.85; Pd -2.75 -1.59 -0.85; Pd 0.00 3.18 -0.85; Pd 1.37 2.37 -3.08; Pd -1.37 2.37 -3.08; Pd 1.37 -2.37 -3.08; Pd -1.37 -2.37 -3.08; Pd 2.74 0.00 -3.08; Pd -2.74 0.00 -3.08"}}, "clean_surface": {"work_function_eV": {"PBEsol": 5.4, "r²SCAN+rVV10": 5.29, "RPBE": 5.04}, "top_layer's_d_band_centre_from_the_Fermi_level_eV": {"PBEsol": {"Pd": -1.79}}, "largest_Hirshfeld_moment_of_an_atom_muB": {"PBEsol": 0.0, "r²SCAN+rVV10": 0.5, "RPBE": 0.41}}, "free_atom": {"moment_muB": {"PBEsol": 1.0, "r²SCAN+rVV10": 1.0, "RPBE": 1.0}}, "notes_on_the_results": {"doubts": ["The clean slab is magnetic in r²SCAN+rVV10 (up to 0.50 μB on an atom) and RPBE (up to 0.41 μB on an atom), but not in PBEsol. That magnetism may be an error of the functional, which its values then carry."]}, "run_times": ["r²SCAN+rVV10 relaxation of a bulk metal in the DFT code (1 atoms): 9 s on 8 vCPUs (AMD EPYC).", "r²SCAN+rVV10 relaxation of a clean slab (64 atoms): 696 s on 16 vCPUs (AMD EPYC).", "PBEsol relaxation of a bulk metal in the DFT code (1 atoms): 7 s on 8 vCPUs (AMD EPYC).", "PBEsol relaxation of a clean slab, 2 runs (64 atoms): 76 to 222 s each on 16 vCPUs (AMD EPYC).", "search for sites and paths on the learned potential PET-MAD-S v1.6.0 (65 atoms): 143 s on 8 vCPUs (AMD EPYC).", "PBEsol single points that steer the search in the DFT code, 2 runs (65 atoms): 38 to 249 s each on 16 vCPUs (AMD EPYC, AMD EPYC 9755).", "search for sites and paths on the learned potential PET-OMAD-S v1.0.0, corrected to the DFT points so far, 2 runs (65 atoms): 79 to 115 s each on 8 vCPUs (AMD EPYC, Intel Xeon).", "PBEsol points that settle a minimum, and its search for lower states, in the DFT code, 2 runs (65 atoms): 545 to 605 s each on 16 vCPUs (Intel Xeon).", "PBEsol points that settle a saddle, and its search for lower states, in the DFT code (65 atoms): 367 s on 16 vCPUs (AMD EPYC).", "PBEsol single point of a clean slab, with the search for lower states, in the DFT code (64 atoms): 271 s on 16 vCPUs (AMD EPYC).", "PBEsol states of a free atom in the DFT code (1 atoms): 8 s on 8 vCPUs (AMD EPYC).", "PBEsol single points for the adatom's vibrations in the DFT code, 2 runs (65 atoms): 163 to 354 s each on 16 vCPUs (AMD EPYC, AMD EPYC 9755).", "r²SCAN+rVV10 single point of a clean slab, with the search for lower states, in the DFT code (64 atoms): 291 s on 16 vCPUs (AMD EPYC).", "r²SCAN+rVV10 states of a free atom in the DFT code (1 atoms): 43 s on 8 vCPUs (AMD EPYC).", "r²SCAN+rVV10 points that settle a minimum, and its search for lower states, in the DFT code, 2 runs (65 atoms): 338 to 406 s each on 16 vCPUs (AMD EPYC).", "r²SCAN+rVV10 points that settle a saddle, and its search for lower states, in the DFT code (65 atoms): 355 s on 16 vCPUs (AMD EPYC).", "RPBE relaxation of a bulk metal in the DFT code (1 atoms): 12 s on 8 vCPUs (AMD EPYC).", "RPBE relaxation of a clean slab, 2 runs (64 atoms): 30 to 203 s each on 16 vCPUs (AMD EPYC).", "RPBE single point of a clean slab, with the search for lower states, in the DFT code (64 atoms): 249 s on 16 vCPUs (AMD EPYC).", "RPBE states of a free atom in the DFT code (1 atoms): 10 s on 8 vCPUs (AMD EPYC).", "RPBE points that settle a minimum, and its search for lower states, in the DFT code, 2 runs (65 atoms): 233 to 398 s each on 16 vCPUs (AMD EPYC, Intel Xeon).", "RPBE points that settle a saddle, and its search for lower states, in the DFT code (65 atoms): 441 s on 16 vCPUs (Intel Xeon)."]}